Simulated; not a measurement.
{"material": "amorphous SiO₂/largely crystalline HfO₂ with an oxide layer of 75% P and 25% Zr", "family": "dipole layers between amorphous silica and largely crystalline hafnia", "design": {"dopant": "Zr", "codopant": "P", "share": 75}, "added_cations_1e14_per_cm2": {"P": 5.44, "Zr": 1.81}, "method": "Learned potentials made this structure. NEP89 quenched the two films, and PET-MAD relaxed them, and then, with every mass set to 25 u, melted the middle of the stack at 5000 K, held it at 3200 K for 4.5 ps, cooled it to 1400 K in 9 ps and then to 100 K, and relaxed it. r²SCAN at 500 eV (PAW, Γ point, dipole correction) then relaxed it for up to 12 steps, towards 0.12 eV/Å. Atoms tagged 0 stayed where the potentials put them, and those tagged 2 moved as one body. The undoped stacks' and crystalline oxides' values were calculated beforehand in the DFT code, with the same PAW files. A threshold shift is the vacuum step of a blank, which is the same stack with a layer of HfO₂, less this stack's. In trials with P alone, no chain of bonds joined the silica to the hafnia in 3 of 16 cells. The shift of such a cell is that of two separate faces with the oxide between them, and not of a bonded gate stack.", "check_against_measurements": "This method missed its check: for six elements, differences between mean shifts were 0.32 V off, where 0.25 was allowed and predicting no change gives 0.44. That supports a large change's direction, and not its size. The other quantities are unchecked. No measured shift was compared for P. No measured shift was compared for Zr.", "limits": "There is no silicon channel, gate metal or fixed charge, and the layer was put at the interface by hand. The potentials have no explicit long-range electrostatics. PET-MAD's energies favour large dipoles more than r²SCAN's do, so it probably exaggerates differences between layers. The slab's free faces can set its gap. The melt's height is fixed by an assumed volume for each oxide, which the added thickness mostly repeats.", "note": "This is one small glass. Its step scatters from glass to glass by 0.6 to 1.2 V, depending on the layer, so only the mean of many is a prediction. A state's shares are as the DFT code divides it among the atoms, and another division would give other shares.", "zero_of_the_shifts": "The blank only adds HfO₂ to HfO₂, which should shift nothing, yet its vacuum step lies 0.26 ± 0.05 V from that of the stack with no layer, for an unknown cause. So the zero of these shifts is unsure by about that much, and those from the blank were mostly more negative than the measured ones.", "threshold_shift_of_all_cells_V": {"mean": -0.471, "standard_error": 0.108, "cells": 128, "mean_from_the_stack_with_no_layer": -0.206}, "r2SCAN": {"vacuum_step_hafnia_less_silica_eV": -1.62, "slab_gap_eV": 4.476, "highest_filled_state_shares": {"O": 0.93, "Si": 0.01, "Hf": 0.0, "Zr": 0.0, "P": 0.05}, "lowest_empty_state_shares": {"O": 0.39, "Si": 0.0, "Hf": 0.61, "Zr": 0.0, "P": 0.0}, "threshold_shift_V": 0.001, "largest_force_left_eV_per_angstrom": 0.114, "dopants": {"P": {"effective_coordination_number": 3.91, "oxygen_bond_angstrom": 1.538, "share_of_its_oxygens_on_Si": 0.04, "share_of_its_oxygens_on_Hf": 0.57}, "Zr": {"effective_coordination_number": 5.22, "oxygen_bond_angstrom": 2.069, "share_of_its_oxygens_on_Si": 0.09, "share_of_its_oxygens_on_Hf": 0.27}}, "Si_O_Si_bridges": 47, "oxygens_on_one_Si": 2, "O_O_bonds": 0}, "structure_from_the_learned_potentials": {"cell_angstrom": [10.5, 10.5, 30.0], "elements": "O O O O O O Si Si O Si Si O Si Si O O O Si O O O O O Si O Si O O O O O O Si O O Si Si Si O Si O O O O Si O O O Si O O Si Si Si O Si O O O Si O Si O O O Si O O O Si O O O Hf O Hf O O Hf O O O O O Hf Hf O O O O O O Hf O Hf O O O O Hf O O O O O O Hf Hf Hf Hf O O Hf O O O Hf Hf O O O Hf O O O Hf Hf Hf O Hf O O O Hf Hf O O Hf O O O O O Hf O Zr O P O Zr P O O O O O O O O O P O O O P P O O P O O", "tags": "010010110101110000001111100001100101110110010101000011100010001111111111211221122212122212112112111122211112121122222122212122222121121112112111111111111111111111111111111", "positions_angstrom": [[6.141, 8.973, 7.297], [10.266, 3.514, 11.938], [9.391, 1.949, 9.057], [10.166, 5.298, 6.251], [0.907, 7.598, 9.769], [6.963, 2.756, 8.41], [8.336, 3.191, 9.149], [0.781, 9.802, 12.886], [1.742, 6.793, 5.479], [4.478, 8.752, 10.449], [8.683, 5.002, 6.857], [8.85, 0.37, 11.134], [8.664, 3.48, 12.13], [4.565, 9.893, 12.506], [5.403, 3.307, 6.452], [3.148, 7.397, 7.656], [1.824, 9.548, 7.98], [3.17, 6.574, 6.251], [3.683, 3.306, 8.43], [4.172, 9.455, 9.046], [5.617, 9.678, 11.218], [10.006, 0.101, 13.478], [9.191, 6.756, 11.084], [3.367, 3.434, 9.989], [4.66, 7.175, 10.207], [0.199, 6.823, 6.001], [8.494, 9.266, 6.573], [4.538, 7.1, 5.523], [6.724, 8.22, 5.002], [3.428, 1.96, 10.676], [2.196, 3.127, 12.603], [7.877, 6.436, 6.636], [0.592, 8.653, 8.567], [1.841, 3.962, 10.196], [10.077, 9.801, 9.05], [9.026, 0.414, 9.535], [0.275, 7.122, 11.183], [6.816, 8.67, 13.754], [7.638, 0.006, 8.811], [7.814, 6.27, 11.802], [3.399, 9.046, 11.673], [3.407, 5.007, 6.503], [8.854, 4.558, 8.431], [1.02, 5.785, 11.779], [5.357, 8.448, 5.94], [8.164, 4.925, 12.704], [4.016, 9.436, 6.282], [4.017, 0.876, 12.934], [8.147, 7.855, 5.791], [7.968, 3.675, 6.172], [6.979, 1.038, 6.464], [7.304, 10.127, 7.285], [2.786, 1.644, 12.143], [5.314, 5.721, 9.943], [8.311, 2.147, 13.002], [4.506, 4.257, 7.418], [0.11, 7.644, 7.403], [5.345, 5.358, 8.332], [7.216, 7.449, 12.736], [3.329, 9.028, 7.731], [9.567, 7.525, 5.023], [6.842, 2.643, 6.8], [7.958, 3.358, 10.692], [7.533, 10.067, 13.326], [1.612, 0.506, 12.179], [8.639, 0.56, 12.732], [4.426, 4.524, 10.613], [5.231, 9.087, 13.725], [6.777, 5.846, 10.624], [1.224, 4.157, 11.685], [0.354, 8.513, 12.026], [2.729, 6.892, 13.579], [10.358, 3.592, 24.996], [3.024, 9.226, 19.814], [9.546, 7.37, 19.475], [10.356, 10.282, 23.471], [5.107, 9.164, 23.184], [6.792, 5.226, 21.313], [5.271, 6.535, 20.661], [5.106, 6.442, 22.984], [5.107, 3.912, 23.174], [6.854, 3.593, 24.994], [1.687, 5.345, 19.393], [8.606, 9.167, 23.178], [5.041, 1.364, 20.823], [6.856, 5.031, 23.464], [10.359, 6.398, 24.936], [10.354, 1.149, 24.948], [8.584, 4.697, 19.585], [1.606, 9.162, 23.179], [10.434, 5.486, 21.299], [10.347, 0.19, 21.404], [1.606, 7.69, 24.568], [2.56, 9.745, 16.566], [3.347, 3.892, 19.541], [8.607, 3.917, 23.182], [7.051, 7.736, 20.769], [4.391, 8.028, 16.192], [9.442, 0.781, 17.04], [6.725, 9.327, 19.46], [5.114, 1.191, 22.987], [8.606, 6.444, 22.982], [3.353, 8.838, 24.998], [6.856, 2.495, 20.842], [1.686, 0.247, 19.116], [1.554, 2.791, 19.373], [6.682, 3.749, 19.2], [1.606, 2.443, 24.573], [8.501, 6.288, 20.878], [5.106, 7.691, 24.571], [10.169, 2.677, 20.945], [3.327, 2.524, 21.091], [10.359, 5.029, 23.465], [3.357, 6.396, 24.94], [1.611, 6.439, 22.982], [10.355, 8.839, 24.995], [3.356, 10.276, 23.47], [0.927, 0.183, 17.329], [6.856, 6.399, 24.939], [6.857, 8.84, 24.997], [8.608, 1.197, 22.987], [1.484, 1.411, 20.894], [1.608, 3.91, 23.178], [10.456, 8.904, 17.655], [3.358, 3.59, 24.995], [3.357, 5.028, 23.465], [8.606, 7.694, 24.566], [5.108, 2.445, 24.569], [3.359, 1.148, 24.939], [8.634, 1.317, 20.93], [1.602, 1.19, 22.99], [3.18, 0.055, 21.368], [6.946, 0.309, 17.725], [6.857, 10.282, 23.472], [0.046, 4.145, 19.575], [1.338, 8.367, 20.392], [4.919, 10.244, 19.543], [8.607, 2.444, 24.573], [5.102, 5.102, 19.247], [9.751, 6.642, 17.116], [6.861, 1.15, 24.947], [3.469, 5.226, 21.269], [6.876, 10.477, 21.261], [1.825, 6.605, 20.934], [7.976, 8.291, 17.835], [10.159, 5.332, 15.724], [8.363, 2.215, 18.773], [8.322, 0.828, 18.065], [5.587, 7.772, 18.742], [6.233, 7.321, 16.794], [1.668, 7.469, 14.379], [2.884, 7.907, 18.195], [0.252, 4.039, 17.412], [3.696, 7.726, 20.954], [7.271, 5.667, 17.613], [1.459, 1.961, 16.522], [8.334, 4.517, 15.598], [6.592, 3.401, 17.079], [8.686, 10.413, 19.329], [1.327, 4.191, 15.333], [1.588, 3.479, 16.689], [5.99, 5.513, 15.62], [7.134, 8.197, 15.256], [1.97, 7.39, 15.974], [9.443, 7.841, 18.032], [7.011, 4.696, 16.411], [2.858, 3.89, 17.378], [0.274, 6.758, 14.404], [3.016, 8.285, 16.748], [4.952, 2.588, 19.178], [1.461, 9.039, 14.196]]}, "structure_after_r2SCAN": {"cell_angstrom": [10.5, 10.5, 30.0], "elements": "O O O O O O Si Si O Si Si O Si Si O O O Si O O O O O Si O Si O O O O O O Si O O Si Si Si O Si O O O O Si O O O Si O O Si Si Si O Si O O O Si O Si O O O Si O O O Si O O O Hf O Hf O O Hf O O O O O Hf Hf O O O O O O Hf O Hf O O O O Hf O O O O O O Hf Hf Hf Hf O O Hf O O O Hf Hf O O O Hf O O O Hf Hf Hf O Hf O O O Hf Hf O O Hf O O O O O Hf O Zr O P O Zr P O O O O O O O O O P O O O P P O O P O O", "tags": "010010110101110000001111100001100101110110010101000011100010001111111111211221122212122212112112111122211112121122222122212122222121121112112111111111111111111111111111111", "positions_angstrom": [[6.141, 8.973, 7.297], [10.286, 3.662, 11.886], [9.391, 1.949, 9.057], [10.166, 5.298, 6.251], [0.896, 7.647, 9.82], [6.963, 2.756, 8.41], [8.338, 3.193, 9.151], [0.862, 9.932, 12.895], [1.742, 6.793, 5.479], [4.484, 8.775, 10.458], [8.683, 5.002, 6.857], [8.897, 0.4, 11.132], [8.691, 3.578, 12.121], [4.584, 9.933, 12.511], [5.403, 3.307, 6.452], [3.148, 7.397, 7.656], [1.824, 9.548, 7.98], [3.17, 6.574, 6.251], [3.683, 3.306, 8.43], [4.172, 9.455, 9.046], [5.621, 9.709, 11.215], [10.06, 0.182, 13.49], [9.234, 6.848, 11.214], [3.398, 3.511, 9.992], [4.653, 7.201, 10.193], [0.199, 6.823, 6.001], [8.494, 9.266, 6.573], [4.538, 7.1, 5.523], [6.724, 8.22, 5.002], [3.447, 2.05, 10.687], [2.208, 3.205, 12.629], [7.877, 6.436, 6.636], [0.592, 8.653, 8.567], [1.901, 4.105, 10.231], [10.077, 9.801, 9.05], [9.032, 0.416, 9.532], [0.323, 7.207, 11.277], [6.879, 8.82, 13.824], [7.638, 0.006, 8.811], [7.828, 6.368, 11.885], [3.418, 9.063, 11.697], [3.407, 5.007, 6.503], [8.854, 4.558, 8.431], [1.102, 5.897, 11.906], [5.357, 8.448, 5.94], [8.139, 4.984, 12.732], [4.016, 9.436, 6.282], [4.011, 0.914, 12.92], [8.147, 7.855, 5.791], [7.968, 3.675, 6.172], [6.979, 1.038, 6.464], [7.304, 10.127, 7.285], [2.804, 1.726, 12.139], [5.356, 5.767, 9.947], [8.398, 2.231, 12.988], [4.506, 4.257, 7.418], [0.11, 7.644, 7.403], [5.345, 5.358, 8.332], [7.274, 7.528, 12.884], [3.329, 9.028, 7.731], [9.567, 7.525, 5.023], [6.842, 2.643, 6.8], [7.971, 3.417, 10.69], [7.557, 10.196, 13.297], [1.609, 0.62, 12.082], [8.703, 0.646, 12.722], [4.494, 4.556, 10.618], [5.283, 9.179, 13.748], [6.8, 5.978, 10.673], [1.268, 4.268, 11.718], [0.452, 8.573, 12.146], [2.995, 7.153, 13.915], [10.685, 4.345, 25.454], [3.344, 9.96, 20.205], [9.757, 8.149, 19.829], [10.683, 11.036, 23.928], [5.434, 9.917, 23.641], [7.137, 5.974, 21.759], [5.595, 7.269, 21.114], [5.433, 7.195, 23.442], [5.434, 4.666, 23.632], [7.181, 4.346, 25.451], [2.019, 6.093, 19.859], [8.933, 9.921, 23.636], [5.375, 2.091, 21.287], [7.183, 5.784, 23.922], [10.686, 7.152, 25.394], [10.681, 1.902, 25.405], [8.916, 5.482, 20.023], [1.932, 9.916, 23.637], [10.748, 6.261, 21.746], [10.677, 0.919, 21.856], [1.932, 8.443, 25.026], [2.672, 10.53, 16.619], [3.681, 4.623, 20.022], [8.934, 4.671, 23.64], [7.337, 8.475, 21.165], [4.672, 8.93, 16.506], [9.762, 1.594, 17.504], [7.017, 10.065, 19.836], [5.441, 1.945, 23.444], [8.933, 7.198, 23.439], [3.68, 9.592, 25.456], [7.191, 3.24, 21.357], [2.026, 0.99, 19.517], [1.884, 3.543, 19.865], [7.03, 4.496, 19.74], [1.933, 3.197, 25.03], [8.826, 7.067, 21.308], [5.433, 8.445, 25.028], [10.486, 3.413, 21.414], [3.655, 3.248, 21.562], [10.685, 5.782, 23.922], [3.684, 7.149, 25.398], [1.938, 7.193, 23.44], [10.682, 9.593, 25.453], [3.683, 11.03, 23.928], [1.224, 0.909, 17.747], [7.182, 7.152, 25.397], [7.184, 9.594, 25.454], [8.934, 1.95, 23.445], [1.816, 2.133, 21.341], [1.935, 4.664, 23.636], [10.724, 9.659, 18.042], [3.684, 4.343, 25.453], [3.684, 5.782, 23.923], [8.932, 8.448, 25.024], [5.435, 3.198, 25.027], [3.686, 1.901, 25.397], [8.966, 2.029, 21.387], [1.929, 1.944, 23.447], [3.491, 0.766, 21.8], [7.269, 1.103, 18.184], [7.184, 11.036, 23.929], [0.374, 4.89, 20.056], [1.659, 9.09, 20.794], [5.241, 10.992, 19.99], [8.934, 3.198, 25.031], [5.438, 5.851, 19.714], [10.06, 7.392, 17.473], [7.188, 1.903, 25.405], [3.8, 5.963, 21.741], [7.205, 11.21, 21.695], [2.154, 7.351, 21.393], [8.25, 9.063, 18.087], [10.407, 5.969, 16.174], [8.694, 2.958, 19.291], [8.649, 1.593, 18.539], [5.867, 8.552, 19.1], [6.466, 8.05, 17.119], [1.974, 7.888, 14.631], [3.086, 8.9, 18.431], [0.569, 4.775, 17.904], [4.013, 8.448, 21.325], [7.586, 6.476, 18.008], [1.792, 2.707, 17.053], [8.534, 5.256, 15.993], [6.956, 4.142, 17.633], [9.022, 11.135, 19.759], [1.645, 4.89, 15.816], [1.917, 4.223, 17.182], [6.128, 6.146, 16.168], [7.272, 8.57, 15.37], [2.321, 8.081, 16.216], [9.7, 8.59, 18.371], [7.264, 5.428, 16.899], [3.183, 4.651, 17.869], [0.559, 7.237, 14.768], [3.245, 9.137, 16.946], [5.299, 3.335, 19.681], [1.742, 9.39, 14.188]]}, "run_times": ["melt and quench of 2 cells with the learned potential PET-MAD, 64 runs (171 atoms): 2,041 to 5,690 s each on 4 vCPUs (AMD EPYC, Intel Xeon).", "r²SCAN relaxation, 128 runs (171 atoms): 149 to 889 s each on 16 vCPUs (AMD EPYC, Intel Xeon).", "HSE06 single point, 4 runs (171 atoms): 454 to 640 s each on 16 vCPUs (AMD EPYC, Intel Xeon)."]}